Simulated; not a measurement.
{"subject": "A step of wet etching: the Ga–O bond of Ga(OH)₂(H₂O)–OGa(OH)₂(H₂O), attacked in water by H₂PO₄⁻, with 3 further water molecules", "context": "The cluster is a free molecule that stands for one site of Ga₂O₃, with no lattice to hold it. A metal starts with at most four neighbours here, fewer than it has in many solids, and so may react far more easily than its film. Its levels include its uptake of water, which is taken to be fast, so they aren't like for like with a nonmetal's. It can take up only the case's own few waters, which it shares with any second metal, so it may still have too few. The etchant is met in hot phosphoric acid. Clusters and etchants are crossed systematically, so this needn't be a workable etch, and one step's rate isn't a film's etch rate.", "cluster_smiles": "[OH][Ga]([OH])(<-[OH2])[O:2][Ga:1]([OH])([OH])<-[OH2]", "etchant_smiles": "[O-:3]P(O)(O)=O", "numbered_atoms": "1 is the centre, 2 leaves it, and 3 or an atom like it attacks. Protons on N, O, S and halogens are free to move, so the names are of the starting forms.", "total_charge": -1, "method": {"search": "A learned potential (OrbMol-v2), with a correction for the solvent that we fitted to DFT, searched at random for the complexes, intermediates and saddles, with protons passing directly or by way of the other molecules. It kept only paths on which the named etchant breaks the named bond, though a water may bind the centre too, and which leave the cluster's other bonds whole. So an attack by another of the molecules, on another bond or on a capping group may be faster. It also left out structures with a further bridge to a metal, which can be much lower. Most of that search ran on a quicker network that we taught to copy the potential, which then refined the lowest. A second search tried more of the waters on each metal, and other ways of sharing them and their protons, at the minima and saddles of the likelier paths, and a third did so again at those that then seemed to decide the barrier. DFT converged those that seemed clearly lower, and ωB97M-V chose among them. B3LYP-D4 binds each of a metal's ligands about 10 kJ/mol more weakly than ωB97M-V. That, and its liking for H₃O⁺, were then allowed for in choosing those forms, the paths and the side wells. All structures are closed shells, so no path by way of radicals, or of the solid's own electrons and holes, was searched.", "structures_and_vibrations": "B3LYP-D4 in PySCF, in a C-PCM continuum of water with SMD's radii (but at least 2 Å for metals), then converged the lowest candidates, followed each saddle downhill to both its ends by relaxations in short steps, and gave the vibrations, by differences of its forces. Its basis is def2-SVP on H to F, and def2-TZVP on heavier atoms without the main groups' f functions, with diffuse functions on N, chalcogens and halogens. Every structure, vibration and energy here is from DFT or beyond. ", "energies": "Final energies are single points by PySCF, in the def2-TZVPD basis with density fitting, in SMD's continuum of water at 25 °C, with SMD18's radii for Br and I and at least 2 Å for each metal. Elements past Kr have def2's scalar-relativistic core potentials, and there is no other relativity, no spin–orbit coupling and no counterpoise correction. The second continuum is C-PCM, with 1.2 times the van der Waals radii (1.32 Å for H, and at least 2.4 Å for metals) and no surface tensions. The values in a vacuum are on the same structures. There most ions with two or more negative charges don't bind their last electrons, which only the basis holds in. CCSD(T) is a composite estimate of its basis limit in a vacuum, with ωB97M-V's solvation energy added: Hartree–Fock in quadruple zeta, MP2's correlation extrapolated from triple and quadruple zeta (both by PySCF), and Psi4's DLPNO-CCSD(T) less its local MP2 in triple zeta, with its normal cut-offs, but for a tight one on pairs and looser ones on triples. The bases are jun-cc-pV(n+d)Z for H, B to F and Al to Cl, cc-pwCVnZ for the d block, and aug-cc-pwCVnZ less its highest diffuse shell for the heavier p block, with core potentials from Cu on. The d block's outer cores and the heavier p block's d shells are correlated, and other cores are frozen. On 14 small reactions of ours, the local approximation was 0.014 eV (0.6% of their mean size) from canonical CCSD(T) on average, and at most 0.04 eV (3%), and bound every complex a little too weakly.", "charges_and_bond_orders": "Charges, Wiberg's bond orders (both in intrinsic atomic orbitals) and frontier levels are ωB97M-V's in SMD. Atoms are numbered by their lines in that point's own structure, and angles are in degrees.", "free_energies": "A free energy adds to each method's energy the zero-point and thermal terms of a rigid rotor and harmonic oscillator, with Grimme's free-rotor entropy for soft modes, at 1 mol/L. Each state is the lowest arrangement that was found for it, with no symmetry number or entropy of conformers, so values are for one bond. Changes of conformer and of hydrogen bonds, the moves of protons away from an intermediate's centre or within the reactants' and products' complexes, and a metal's uptake of water are all taken to be fast.", "barriers_and_rates": "The barrier is the largest rise in free energy along the path, from the separate reactants, their complex, or any intermediate that is reached before that rise's top. B3LYP-D4, with estimated thermal terms, judges which minima off the path are so reached. But where such a minimum seemed deep enough to raise the barrier, and its way in lay within about 30 kJ/mol of that top, ωB97M-V at 25 °C settles it for all methods. Every method's barrier is along the path that is lowest by ωB97M-V, which needn't be its own lowest. Rates are Eyring's, with no tunnelling or recrossing. The continuum is that of pure water at 25 °C at every temperature, which is a rough stand-in for a hot or concentrated bath, and its own entropy is counted in the energy. Bringing molecules together costs a gas's entropy here, so a barrier from the separate reactants probably grows too fast with temperature, by roughly 15 kJ/mol in 100 K, and these rates give no reliable activation energy."}, "known_errors": "These calculations missed their check against measurements, in every method. On 31 measured rates of molecules in water, ωB97M-V's barriers are 13 kJ/mol (17%) off on average, which is over a hundredfold in rate. It orders 49 of 53 clearly different pairs of molecules' rates rightly, but its differences are about as far off as the measured ones are large. Against 19 etch rates of Si, Ge and their compounds, each taken as one site's barrier, it's 27 kJ/mol (30%) off, and orders only 16 of 21 clear pairs rightly, so it doesn't predict selectivities. Its 22 activation energies are 30 kJ/mol (51%) too low on average. No molecule tested an oxidation, fluoride's attack on Si, or any bond of Si or Ge but Si–O, and nothing tested HfO₂, ZrO₂, a low-k film or any III–V compound but AlN. For metals, ωB97M-V's barriers are 15 kJ/mol (29%) too low on average for eight exchanges on dissolved Al and Ga. Against nine etch rates of metals' oxides they are 44 (54%) too low, and order only 8 of 14 clear pairs rightly. In our own tests, three new searches in place of the one, with an earlier and less thorough way of following them up, moved 102 barriers by 4 kJ/mol (6%) on average, 13 of them by over 10, and by at most 26. Converging and vibrating the structures again in a triple-zeta basis on every atom moved 21 smaller cases' barriers by 1.2 kJ/mol (1.4%) on average, and by at most 4. The forces leave out the grid's response. Adding it, on a finer grid, moved 34 structures' free energies by 0.3 kJ/mol on average (0.4% of a typical barrier), and by at most 3.", "separate_reactants": {"about": "The zero of every level is the cluster alone at 1 mol/L, and the etchant together with its waters at 1 mol/L, each in the continuum. The cluster's form has OH(Ga) and OH(Ga)(Ga) in place of the named form's O(Ga)(Ga) and OH₂(Ga), since none was found that is clearly lower by ωB97M-V. Its metal has taken up no more water there, so the other levels include any that it then binds.", "cluster": {"centre": "Ga6", "centre's_charge": 1.41, "centre's_neighbours": [{"atoms": "Ga6–O5", "group": "OH(Ga), which leaves", "length_ang": 1.939, "bond_order": 0.45, "charge": -0.82, "hydrogen_bonds_accepted": 0}, {"atoms": "Ga6–O7", "group": "OH", "length_ang": 1.832, "bond_order": 0.71, "charge": -0.93, "hydrogen_bonds_accepted": 0, "angle_from_the_leaving_atom": 109}, {"atoms": "Ga6–O8", "group": "OH", "length_ang": 1.834, "bond_order": 0.71, "charge": -0.94, "hydrogen_bonds_accepted": 0, "angle_from_the_leaving_atom": 111}, {"atoms": "Ga6–O9", "group": "OH", "length_ang": 1.877, "bond_order": 0.58, "charge": -0.85, "hydrogen_bonds_accepted": 1, "angle_from_the_leaving_atom": 97}], "highest_filled_eV": -10.924, "lowest_empty_eV": 0.273}, "etchant_with_its_waters": {"molecules": "H₂PO₄⁻ + 3 H₂O", "highest_filled_eV": -10.132}}, "mechanism": "binding first: the metal takes a new group, beside its waters or in place of one, and the bond breaks afterwards", "lowest_path_found": [{"point": "the reactants' complex", "molecules": "Ga₂H₈O₇ + H₂PO₄⁻ + 3 H₂O", "free_energy_at_25_C_kJ_per_mol": {"ωB97M-V": -18.7, "PBE0-D3(BJ)": -30.2, "r²SCAN-D4": -34.1, "LC-ωPBE-D3(BJ)": -22.5, "ωB97M-V in C-PCM": -27.9}, "energy_without_thermal_terms_by_ωB97M-V_kJ_per_mol": -96.2, "centre": "Ga6", "centre's_charge": 1.37, "centre's_neighbours": [{"atoms": "Ga6–O5", "group": "OH(Ga), which leaves", "length_ang": 1.913, "bond_order": 0.48, "charge": -0.84, "hydrogen_bonds_accepted": 0}, {"atoms": "Ga6–O7", "group": "OH", "length_ang": 1.848, "bond_order": 0.63, "charge": -0.87, "hydrogen_bonds_accepted": 1, "angle_from_the_leaving_atom": 112}, {"atoms": "Ga6–O8", "group": "OH", "length_ang": 1.84, "bond_order": 0.71, "charge": -0.93, "hydrogen_bonds_accepted": 0, "angle_from_the_leaving_atom": 102}, {"atoms": "Ga6–O9", "group": "OH", "length_ang": 1.86, "bond_order": 0.62, "charge": -0.87, "hydrogen_bonds_accepted": 1, "angle_from_the_leaving_atom": 106}]}, {"point": "saddle 1", "what": "Between the two ends of its descents, Ga6–O14 forms.", "unstable_mode_per_cm": "75i", "that_mode_mostly_changes": ["Ga6–O14"], "free_energy_at_25_C_kJ_per_mol": {"ωB97M-V": 3.3, "PBE0-D3(BJ)": -0.6, "r²SCAN-D4": -6.1, "LC-ωPBE-D3(BJ)": 5.3, "ωB97M-V in C-PCM": -16.6}, "energy_without_thermal_terms_by_ωB97M-V_kJ_per_mol": -77.9, "centre": "Ga6", "centre's_charge": 1.37, "centre's_neighbours": [{"atoms": "Ga6–O5", "group": "OH(Ga), which leaves", "length_ang": 1.891, "bond_order": 0.51, "charge": -0.82, "hydrogen_bonds_accepted": 0}, {"atoms": "Ga6–O7", "group": "OH", "length_ang": 1.85, "bond_order": 0.63, "charge": -0.84, "hydrogen_bonds_accepted": 2, "angle_from_the_leaving_atom": 111}, {"atoms": "Ga6–O8", "group": "OH", "length_ang": 1.827, "bond_order": 0.72, "charge": -0.9, "hydrogen_bonds_accepted": 1, "angle_from_the_leaving_atom": 118}, {"atoms": "Ga6–O9", "group": "OH₂", "length_ang": 1.965, "bond_order": 0.45, "charge": -0.72, "hydrogen_bonds_accepted": 0, "angle_from_the_leaving_atom": 98}, {"atoms": "Ga6–O14", "group": "O(P)", "length_ang": 2.718, "bond_order": 0.13, "charge": -1.02, "hydrogen_bonds_accepted": 2, "angle_from_the_leaving_atom": 65}]}, {"point": "intermediate 1", "what": "an intermediate with the bond whole, and a new group other than water on the metal", "molecules": "Ga₂H₈PO₁₀⁻ + 4 H₂O", "free_energy_at_25_C_kJ_per_mol": {"ωB97M-V": -37.4, "PBE0-D3(BJ)": -45.0, "r²SCAN-D4": -48.6, "LC-ωPBE-D3(BJ)": -39.2, "ωB97M-V in C-PCM": -51.5}, "energy_without_thermal_terms_by_ωB97M-V_kJ_per_mol": -117.2, "centre": "Ga6", "centre's_charge": 1.36, "centre's_neighbours": [{"atoms": "Ga6–O5", "group": "OH(Ga), which leaves", "length_ang": 1.905, "bond_order": 0.49, "charge": -0.84, "hydrogen_bonds_accepted": 0}, {"atoms": "Ga6–O8", "group": "OH", "length_ang": 1.828, "bond_order": 0.73, "charge": -0.94, "hydrogen_bonds_accepted": 0, "angle_from_the_leaving_atom": 110}, {"atoms": "Ga6–O9", "group": "OH", "length_ang": 1.845, "bond_order": 0.66, "charge": -0.88, "hydrogen_bonds_accepted": 1, "angle_from_the_leaving_atom": 108}, {"atoms": "Ga6–O10", "group": "O(P)", "length_ang": 1.869, "bond_order": 0.56, "charge": -0.98, "hydrogen_bonds_accepted": 0, "angle_from_the_leaving_atom": 108}]}, {"point": "saddle 2", "what": "Between the two ends of its descents, Ga6–O5 breaks.", "unstable_mode_per_cm": "78i", "that_mode_mostly_changes": ["O5–Ga6"], "free_energy_at_25_C_kJ_per_mol": {"ωB97M-V": -15.2, "PBE0-D3(BJ)": -20.0, "r²SCAN-D4": -28.3, "LC-ωPBE-D3(BJ)": -15.4, "ωB97M-V in C-PCM": -28.7}, "energy_without_thermal_terms_by_ωB97M-V_kJ_per_mol": -97.1, "centre": "Ga6", "centre's_charge": 1.35, "centre's_neighbours": [{"atoms": "Ga6–O5", "group": "OH(Ga), which leaves", "length_ang": 3.061, "bond_order": 0.07, "charge": -0.91, "hydrogen_bonds_accepted": 0}, {"atoms": "Ga6–O7", "group": "OH", "length_ang": 1.851, "bond_order": 0.65, "charge": -0.86, "hydrogen_bonds_accepted": 1, "angle_from_the_leaving_atom": 73}, {"atoms": "Ga6–O8", "group": "OH", "length_ang": 1.836, "bond_order": 0.69, "charge": -0.88, "hydrogen_bonds_accepted": 1, "angle_from_the_leaving_atom": 87}, {"atoms": "Ga6–O9", "group": "OH₂", "length_ang": 1.951, "bond_order": 0.46, "charge": -0.72, "hydrogen_bonds_accepted": 0, "angle_from_the_leaving_atom": 170}, {"atoms": "Ga6–O14", "group": "O(P)", "length_ang": 1.855, "bond_order": 0.58, "charge": -0.98, "hydrogen_bonds_accepted": 0, "angle_from_the_leaving_atom": 72}]}, {"point": "the products' complex", "molecules": "GaH₇PO₈⁻ + GaH₅O₄ + 2 H₂O", "free_energy_at_25_C_kJ_per_mol": {"ωB97M-V": -34.4, "PBE0-D3(BJ)": -37.7, "r²SCAN-D4": -48.8, "LC-ωPBE-D3(BJ)": -33.7, "ωB97M-V in C-PCM": -49.9}, "energy_without_thermal_terms_by_ωB97M-V_kJ_per_mol": -116.5, "centre": "Ga6", "centre's_charge": 1.31, "centre's_neighbours": [{"atoms": "Ga6–O5", "group": "OH(Ga), which leaves", "length_ang": 3.932, "bond_order": 0, "charge": -0.87, "hydrogen_bonds_accepted": 1}, {"atoms": "Ga6–O7", "group": "OH", "length_ang": 1.852, "bond_order": 0.69, "charge": -0.94, "hydrogen_bonds_accepted": 0}, {"atoms": "Ga6–O8", "group": "OH", "length_ang": 1.877, "bond_order": 0.59, "charge": -0.87, "hydrogen_bonds_accepted": 1}, {"atoms": "Ga6–O9", "group": "OH₂", "length_ang": 2.073, "bond_order": 0.36, "charge": -0.73, "hydrogen_bonds_accepted": 0}, {"atoms": "Ga6–O14", "group": "O(P)", "length_ang": 1.883, "bond_order": 0.55, "charge": -0.99, "hydrogen_bonds_accepted": 0}, {"atoms": "Ga6–O15", "group": "OH₂", "length_ang": 2.086, "bond_order": 0.34, "charge": -0.71, "hydrogen_bonds_accepted": 0}]}], "barrier": {"at_25_C_kJ_per_mol": {"ωB97M-V": 22.2, "PBE0-D3(BJ)": 29.6, "r²SCAN-D4": 28.0, "LC-ωPBE-D3(BJ)": 27.8, "ωB97M-V in C-PCM": 22.8}, "range_over_the_methods_kJ_per_mol": 7.4, "that_range_as_percent_of_ωB97M-V's_barrier": 33, "by_ωB97M-V_it_runs": "from intermediate 1 to saddle 2", "its_parts_by_ωB97M-V_kJ_per_mol": {"energy_in_a_vacuum": 30.0, "the_continuum": -9.9, "zero_point_energy": -1.0, "thermal_enthalpy": -2.9, "minus_T_times_entropy": 5.9}, "the_same_rise_by_the_structures'_B3LYP-D4_kJ_per_mol": 26.7}, "rates": [{"celsius": 25, "barrier_by_ωB97M-V_kJ_per_mol": 22.2, "log10_of_the_rate_per_second_with_1_mol_per_L_of_etchant": {"ωB97M-V": 8.9, "PBE0-D3(BJ)": 7.6, "r²SCAN-D4": 7.9, "LC-ωPBE-D3(BJ)": 7.9, "ωB97M-V in C-PCM": 8.8}}, {"celsius": 80, "barrier_by_ωB97M-V_kJ_per_mol": 22.9, "log10_of_the_rate_per_second_with_1_mol_per_L_of_etchant": {"ωB97M-V": 9.5, "PBE0-D3(BJ)": 8.4, "r²SCAN-D4": 8.7, "LC-ωPBE-D3(BJ)": 8.7, "ωB97M-V in C-PCM": 9.4}}, {"celsius": 160, "barrier_by_ωB97M-V_kJ_per_mol": 35.6, "log10_of_the_rate_per_second_with_1_mol_per_L_of_etchant": {"ωB97M-V": 8.7, "PBE0-D3(BJ)": 9.1, "r²SCAN-D4": 9.5, "LC-ωPBE-D3(BJ)": 8.4, "ωB97M-V in C-PCM": 10.0}}], "another_path": {"mechanism": "binding first: the metal takes a new group, beside its waters or in place of one, and the bond breaks afterwards", "points": ["the reactants' complex", {"point": "saddle 3", "what": "Between the two ends of its descents, Ga6–O13 forms.", "unstable_mode_per_cm": "55i", "that_mode_mostly_changes": ["Ga6–O13"], "free_energy_at_25_C_kJ_per_mol": {"ωB97M-V": 4.0, "PBE0-D3(BJ)": 1.5, "r²SCAN-D4": -7.4, "LC-ωPBE-D3(BJ)": 5.7, "ωB97M-V in C-PCM": -9.9}, "energy_without_thermal_terms_by_ωB97M-V_kJ_per_mol": -75.9, "centre": "Ga6", "centre's_charge": 1.37, "centre's_neighbours": [{"atoms": "Ga6–O5", "group": "OH(Ga), which leaves", "length_ang": 1.889, "bond_order": 0.52, "charge": -0.84, "hydrogen_bonds_accepted": 0}, {"atoms": "Ga6–O7", "group": "OH", "length_ang": 1.837, "bond_order": 0.68, "charge": -0.88, "hydrogen_bonds_accepted": 1, "angle_from_the_leaving_atom": 118}, {"atoms": "Ga6–O8", "group": "OH", "length_ang": 1.835, "bond_order": 0.69, "charge": -0.87, "hydrogen_bonds_accepted": 1, "angle_from_the_leaving_atom": 117}, {"atoms": "Ga6–O9", "group": "OH₂", "length_ang": 1.999, "bond_order": 0.41, "charge": -0.7, "hydrogen_bonds_accepted": 0, "angle_from_the_leaving_atom": 90}, {"atoms": "Ga6–O13", "group": "OH(P)", "length_ang": 2.589, "bond_order": 0.15, "charge": -0.84, "hydrogen_bonds_accepted": 0, "angle_from_the_leaving_atom": 83}]}, {"point": "intermediate 2", "what": "an intermediate with the bond whole, and a new group other than water on the metal", "molecules": "Ga₂H₁₀PO₁₁⁻ + 3 H₂O", "free_energy_at_25_C_kJ_per_mol": {"ωB97M-V": -5.6, "PBE0-D3(BJ)": -4.5, "r²SCAN-D4": -16.0, "LC-ωPBE-D3(BJ)": -3.2, "ωB97M-V in C-PCM": -17.8}, "energy_without_thermal_terms_by_ωB97M-V_kJ_per_mol": -81.7, "centre": "Ga6", "centre's_charge": 1.33, "centre's_neighbours": [{"atoms": "Ga6–O5", "group": "OH(Ga), which leaves", "length_ang": 1.919, "bond_order": 0.48, "charge": -0.84, "hydrogen_bonds_accepted": 0}, {"atoms": "Ga6–O7", "group": "OH", "length_ang": 1.853, "bond_order": 0.63, "charge": -0.87, "hydrogen_bonds_accepted": 1, "angle_from_the_leaving_atom": 114}, {"atoms": "Ga6–O8", "group": "OH", "length_ang": 1.834, "bond_order": 0.71, "charge": -0.93, "hydrogen_bonds_accepted": 0, "angle_from_the_leaving_atom": 119}, {"atoms": "Ga6–O9", "group": "OH₂", "length_ang": 2.091, "bond_order": 0.34, "charge": -0.7, "hydrogen_bonds_accepted": 0, "angle_from_the_leaving_atom": 88}, {"atoms": "Ga6–O13", "group": "OH(P)", "length_ang": 2.136, "bond_order": 0.31, "charge": -0.81, "hydrogen_bonds_accepted": 0, "angle_from_the_leaving_atom": 88}]}, {"point": "saddle 4", "what": "Between the two ends of its descents, H27 moves from O13 to O15.", "unstable_mode_per_cm": "489i", "that_mode_mostly_changes": ["O15–H27", "O13–H27"], "free_energy_at_25_C_kJ_per_mol": {"ωB97M-V": 0.2, "PBE0-D3(BJ)": -4.6, "r²SCAN-D4": -18.2, "LC-ωPBE-D3(BJ)": 0.9, "ωB97M-V in C-PCM": -17.5}, "energy_without_thermal_terms_by_ωB97M-V_kJ_per_mol": -75.6, "centre": "Ga6", "centre's_charge": 1.32, "centre's_neighbours": [{"atoms": "Ga6–O5", "group": "OH(Ga), which leaves", "length_ang": 1.925, "bond_order": 0.49, "charge": -0.85, "hydrogen_bonds_accepted": 0}, {"atoms": "Ga6–O7", "group": "OH", "length_ang": 1.873, "bond_order": 0.59, "charge": -0.86, "hydrogen_bonds_accepted": 2, "angle_from_the_leaving_atom": 112}, {"atoms": "Ga6–O8", "group": "OH", "length_ang": 1.835, "bond_order": 0.72, "charge": -0.92, "hydrogen_bonds_accepted": 0, "angle_from_the_leaving_atom": 121}, {"atoms": "Ga6–O9", "group": "OH₂", "length_ang": 2.12, "bond_order": 0.33, "charge": -0.71, "hydrogen_bonds_accepted": 0, "angle_from_the_leaving_atom": 86}, {"atoms": "Ga6–O13", "group": "OH(P)", "length_ang": 2.075, "bond_order": 0.36, "charge": -0.87, "hydrogen_bonds_accepted": 0, "angle_from_the_leaving_atom": 90}], "other_changing_bonds": [{"atoms": "O13–H27", "length_ang": 1.161, "bond_order": 0.46}, {"atoms": "O15–H27", "length_ang": 1.262, "bond_order": 0.37}]}, "intermediate 1", "saddle 2", "the products' complex"], "barrier_at_25_C_kJ_per_mol": {"ωB97M-V": 22.6, "PBE0-D3(BJ)": 31.7, "r²SCAN-D4": 26.7, "LC-ωPBE-D3(BJ)": 28.3, "ωB97M-V in C-PCM": 22.8}}, "net_reaction": {"about": "That bond's reaction with the neutral reagent, between separate molecules in the continuum with no explicit water, each at 1 mol/L but for water, which is pure. The form of [OH][Ga]([OH])(<-[OH2])[O][Ga]([OH])([OH])<-[OH2] that is used has OH(Ga) and OH(Ga)(Ga) in place of the named form's O(Ga)(Ga) and OH₂(Ga), since none was found that is clearly lower by ωB97M-V. Against eight measured equilibria, ωB97M-V's net reactions are 28 kJ/mol (109%) too favourable for the four in which HF replaces a borate's OH, and 6 (47%) off on average for the rest.", "smiles": "O=P(O)(O)O + [OH][Ga]([OH])(<-[OH2])[O][Ga]([OH])([OH])<-[OH2] >> O=P(O)(O)[O][Ga]([OH])([OH])<-[OH2] + [OH][Ga]([OH])([OH])<-[OH2]", "free_energy_at_25_C_kJ_per_mol": {"ωB97M-V": 1.1, "PBE0-D3(BJ)": 4.0, "r²SCAN-D4": 6.3, "LC-ωPBE-D3(BJ)": 2.6, "CCSD(T)": -1.0, "ωB97M-V in C-PCM": 5.4}, "energy_without_thermal_terms_by_ωB97M-V_kJ_per_mol": -0.1}, "other_saddles_or_held_points": {"about": "These are the structures' own B3LYP-D4 energies, with no thermal terms, above the reactants' complex. None is on the paths above.", "list": [{"between": ["intermediate 1", "an intermediate with the bond whole, and a new group other than water on the metal"], "is_a_saddle": true, "energy_kJ_per_mol": 49.7, "changing_bonds_ang": ["O–H 1.54", "O–H 1.30", "O–H 1.13", "O–H 1.04", "O–H 1.49", "O–H 1.03"]}, {"between": ["the reactants' complex", "an intermediate with the bond whole, and a new group other than water on the metal"], "is_a_saddle": true, "energy_kJ_per_mol": 49.8, "changing_bonds_ang": ["Ga–O 3.10"]}]}, "starts_in_the_search": 10573, "series": ["M(OH)₂(H₂O)–OM(OH)₂(H₂O), in which what changes is the element M", "Ga(OH)₂(H₂O) bound to a metal through O, in which what changes is the group that leaves", "Ga(OH)₂(H₂O)–OGa(OH)₂(H₂O) with each etchant"], "structures_ang": {"the separate cluster": ["O 1.829 2.489 -0.461", "Ga 1.471 0.730 -0.141", "O 2.714 -0.422 0.533", "O 0.746 0.030 -1.801", "O -0.100 0.501 0.913", "Ga -1.628 -0.670 0.683", "O -3.132 0.210 1.251", "O -1.444 -2.190 1.691", "O -1.469 -0.899 -1.173", "H 2.620 2.787 0.013", "H 3.601 -0.238 0.189", "H -0.212 -0.399 -1.641", "H 0.670 0.684 -2.516", "H -3.333 0.975 0.692", "H -0.655 -2.691 1.438", "H -0.054 0.915 1.790", "H -1.624 -1.813 -1.457"], "the reactants' complex": ["O -0.372 -1.530 1.390", "Ga -1.336 -1.789 -0.249", "O -1.401 -3.573 -0.648", "O -2.974 -1.006 0.013", "O -0.297 -0.865 -1.533", "Ga -0.114 1.029 -1.729", "O -0.351 1.927 -0.132", "O -1.334 1.410 -3.053", "O 1.687 1.328 -2.086", "O 3.584 0.603 2.430", "P 2.574 0.515 1.333", "O 3.208 1.137 0.010", "O 2.051 -0.883 1.009", "O 1.337 1.453 1.703", "O -1.036 0.431 2.985", "O -2.775 1.405 1.102", "O 2.074 -2.006 -1.410", "H -0.729 -0.824 2.022", "H -0.532 -3.909 -0.915", "H -3.604 1.905 1.124", "H -3.557 -1.100 -0.755", "H 0.660 1.629 0.939", "H -1.421 2.365 -3.190", "H 2.015 0.798 -2.827", "H 0.605 -1.307 -1.603", "H 2.608 1.166 -0.811", "H 0.618 -1.276 1.243", "H -0.197 0.892 2.783", "H -1.713 0.898 2.441", "H -2.972 0.529 0.666", "H -1.252 1.831 0.249", "H 2.209 -1.591 -0.515", "H 2.736 -1.594 -1.985"], "saddle 1": ["O -1.273 1.698 -2.749", "Ga 0.382 1.823 -1.939", "O 1.734 1.779 -3.181", "O 0.423 3.219 -0.700", "O 0.602 0.373 -0.704", "Ga 0.032 0.206 1.091", "O -1.772 -0.191 1.193", "O 1.210 -0.473 2.313", "O 0.122 2.108 1.576", "O -0.886 -4.472 -0.683", "P -1.111 -3.007 -0.513", "O -1.923 -2.473 -1.781", "O -2.085 -2.773 0.740", "O 0.113 -2.125 -0.305", "O -2.820 -0.045 -1.366", "O 2.172 -2.872 1.230", "O 2.248 1.861 3.205", "H -1.203 1.397 -3.668", "H 2.604 1.867 -2.763", "H 3.105 2.088 2.813", "H -0.163 3.954 -0.938", "H -2.207 0.236 1.947", "H 1.637 -1.306 2.013", "H 0.917 2.255 2.160", "H 0.235 2.673 0.725", "H -2.262 -1.523 -1.679", "H -2.062 -1.813 1.029", "H -2.516 0.031 -0.432", "H -2.270 0.606 -1.876", "H 1.436 -2.694 0.586", "H 2.988 -2.767 0.718", "H 0.497 -0.552 -1.034", "H 2.095 0.911 2.969"], "intermediate 1": ["O -1.969 2.600 0.879", "Ga -1.421 1.003 1.594", "O -1.749 0.743 3.373", "O -2.256 -0.435 0.614", "O 0.406 0.836 1.156", "Ga 1.351 -0.802 0.926", "O -1.212 2.307 -1.765", "O 3.140 -0.460 0.759", "O 0.862 -1.925 2.306", "O 0.646 -1.674 -0.569", "P 0.045 -1.221 -1.932", "O -0.415 -2.606 -2.631", "O -1.257 -0.463 -1.729", "O 1.065 -0.538 -2.804", "O -1.692 -2.615 1.929", "O 1.251 2.608 -0.557", "O 3.035 0.891 -1.746", "H -2.893 2.801 1.092", "H -1.542 -0.166 3.641", "H -2.095 -1.328 1.065", "H -1.602 2.487 -0.877", "H -1.222 1.323 -1.826", "H 3.291 0.006 -0.089", "H 0.330 -3.173 -2.889", "H 1.052 -1.553 3.181", "H 0.746 1.559 0.528", "H -1.881 -0.495 -0.341", "H -0.729 -2.422 2.113", "H -1.695 -3.425 1.397", "H 1.944 2.097 -1.041", "H 0.447 2.570 -1.132", "H 2.339 0.335 -2.199", "H 3.678 1.134 -2.427"], "saddle 2": ["O 2.162 1.624 -4.093", "Ga 0.890 1.124 -2.865", "O 1.804 -0.357 -1.982", "O -0.691 0.421 -3.546", "O 0.536 2.368 -1.548", "Ga 0.570 0.727 1.035", "O 2.281 0.644 0.334", "O 0.017 2.257 1.884", "O 0.647 -0.588 2.474", "O -2.040 -2.093 0.413", "P -1.170 -1.341 -0.557", "O -2.038 -1.058 -1.866", "O 0.122 -2.055 -0.964", "O -0.812 0.093 -0.027", "O -1.846 -1.104 2.938", "O 1.629 -2.661 1.195", "O -2.478 1.592 2.786", "H 1.928 2.454 -4.534", "H 2.151 0.000 -1.094", "H -0.554 -0.027 -4.394", "H -0.418 2.431 -1.390", "H 2.875 0.142 0.914", "H 0.029 3.025 1.293", "H 1.049 -1.436 2.098", "H -0.305 -0.830 2.755", "H -1.537 -0.503 -2.553", "H 1.156 -1.084 -1.680", "H -2.014 -1.472 2.030", "H -2.178 -0.174 2.909", "H 1.089 -2.521 0.369", "H 1.366 -3.531 1.531", "H -2.628 2.007 3.648", "H -1.593 1.925 2.486"], "the products' complex": ["O 2.199 0.294 -4.321", "Ga 1.201 0.743 -2.844", "O 1.420 -0.600 -1.484", "O -0.590 0.800 -3.322", "O 1.725 2.264 -1.919", "Ga 0.377 0.911 1.519", "O 0.092 2.000 2.989", "O 2.009 0.253 0.864", "O 0.073 -0.789 2.665", "O -2.967 -1.093 0.509", "P -1.817 -0.563 -0.310", "O -2.441 0.065 -1.640", "O -0.790 -1.622 -0.725", "O -1.107 0.633 0.393", "O 0.824 2.658 0.469", "O 0.533 -2.951 1.167", "O -2.551 -0.937 3.136", "H 3.147 0.274 -4.120", "H 1.747 -0.241 -0.580", "H -0.745 0.383 -4.183", "H 1.698 3.063 -2.467", "H -0.159 1.474 3.761", "H 2.307 -0.521 1.363", "H 0.281 -1.634 2.174", "H -0.889 -0.868 2.929", "H -1.733 0.356 -2.304", "H 0.531 -1.055 -1.243", "H 0.065 3.259 0.410", "H 1.149 2.516 -0.483", "H -0.003 -2.548 0.429", "H 0.033 -3.731 1.453", "H -2.838 -1.768 3.545", "H -2.780 -1.024 2.167"], "saddle 3": ["O -1.113 0.831 -2.113", "Ga -2.020 -0.095 -0.785", "O -2.167 -1.921 -1.099", "O -3.565 0.802 -0.346", "O -0.813 -0.078 0.711", "Ga 0.627 -1.298 0.797", "O 1.528 -1.691 -0.754", "O 1.472 -1.489 2.415", "O -0.660 -2.827 0.756", "O 0.078 2.351 0.951", "P 1.359 2.280 0.137", "O 1.014 2.120 -1.402", "O 2.039 0.847 0.469", "O 2.354 3.377 0.317", "O -2.444 3.304 0.275", "O -0.056 -2.463 -2.821", "O 3.228 0.483 2.783", "H -1.692 1.442 -2.593", "H -1.565 -2.156 -1.845", "H -4.052 0.368 0.371", "H -0.532 0.873 0.911", "H 2.116 -0.953 -0.975", "H 0.838 -1.631 3.135", "H -0.268 -3.686 0.525", "H -1.352 -2.598 0.024", "H 0.162 1.610 -1.638", "H 2.582 0.837 1.315", "H -1.526 3.015 0.479", "H -2.921 2.464 0.094", "H 0.559 -2.149 -2.105", "H 0.010 -1.793 -3.517", "H 4.135 0.145 2.727", "H 2.642 -0.323 2.801"], "intermediate 2": ["O -2.051 -0.748 -2.567", "Ga -1.562 0.799 -1.663", "O -2.611 2.303 -1.816", "O 0.192 1.324 -1.979", "O -1.575 0.177 0.154", "Ga -0.614 -1.428 0.576", "O 0.723 -1.841 -0.638", "O -1.082 -2.388 2.067", "O -2.000 -2.470 -0.592", "O -0.352 1.969 1.644", "P 1.041 1.387 1.575", "O 1.671 1.628 0.139", "O 0.793 -0.232 1.650", "O 2.047 1.763 2.605", "O 2.910 -1.591 2.136", "O -1.311 3.998 -0.001", "O 3.346 -1.464 -0.517", "H -2.849 -0.636 -3.104", "H -3.526 2.138 -1.543", "H 0.663 0.684 -2.534", "H -1.282 0.918 0.758", "H 0.441 -2.512 -1.275", "H -0.619 -2.056 2.850", "H -2.147 -1.919 -1.426", "H -2.869 -2.552 -0.165", "H 1.057 1.496 -0.665", "H 1.636 -0.767 1.897", "H 3.546 -1.087 2.667", "H 3.254 -1.563 1.203", "H -0.923 3.319 0.594", "H -1.820 3.469 -0.656", "H 2.359 -1.580 -0.621", "H 3.515 -0.540 -0.756"], "saddle 4": ["O -0.252 0.909 -2.419", "Ga -2.078 0.972 -2.050", "O -3.033 -0.528 -2.597", "O -2.890 2.549 -2.503", "O -2.153 0.645 -0.150", "Ga -1.131 -0.878 0.435", "O 0.069 -1.476 -0.872", "O -1.486 -1.705 2.034", "O -2.622 -2.062 -0.500", "O -0.818 2.597 0.970", "P 0.549 1.957 0.950", "O 1.178 2.035 -0.514", "O 0.318 0.383 1.217", "O 1.580 2.483 1.905", "O 2.175 -0.900 2.099", "O 3.853 1.163 2.379", "O 2.493 -2.299 -0.125", "H 0.044 0.019 -2.132", "H -2.759 -0.863 -3.464", "H -2.331 3.310 -2.283", "H -1.812 1.463 0.322", "H -0.324 -2.193 -1.391", "H -0.973 -1.300 2.749", "H -2.871 -1.598 -1.360", "H -3.438 -2.122 0.023", "H 0.597 1.661 -1.256", "H 1.212 -0.216 1.655", "H 2.919 -0.244 2.211", "H 2.415 -1.488 1.325", "H 4.464 1.284 1.637", "H 3.065 1.736 2.167", "H 1.581 -2.032 -0.441", "H 2.458 -3.261 -0.022"]}, "run_times": ["search by a learned potential (OrbMol-v2) plus a model of solvation (33 atoms): 830 s on 32 vCPUs (AMD EPYC).", "convergence of saddles, with the descents to their ends, by B3LYP-D4 in C-PCM water, in PySCF, 7 runs (33 atoms): 860 to 1,813 s each on 16 vCPUs (AMD EPYC, Intel Xeon).", "relaxation of the lowest candidates by B3LYP-D4 in C-PCM water, in PySCF, 5 runs (33 atoms): 758 to 1,151 s each on 16 vCPUs (AMD EPYC, Intel Xeon).", "search by a learned potential (OrbMol-v2) plus a model of solvation, 8 runs (15 to 33 atoms): 89 to 2,669 s each on 16 vCPUs (AMD EPYC, Intel Xeon).", "vibrations by B3LYP-D4 in C-PCM water, in PySCF, 18 runs (33 atoms): 709 to 1,089 s each on 32 vCPUs (AMD EPYC, Intel Xeon).", "def2-TZVPD single points in PySCF, in four functionals in SMD water, and in ωB97M-V also in C-PCM and a vacuum, 12 runs (33 atoms): 744 to 971 s each on 16 vCPUs (AMD EPYC, Intel Xeon).", "relaxation of the lowest candidates by B3LYP-D4 in C-PCM water, in PySCF, 3 runs (15 to 17 atoms): 190 to 332 s each on 8 vCPUs (AMD EPYC, Intel Xeon).", "vibrations by B3LYP-D4 in C-PCM water, in PySCF, 4 runs (15 to 17 atoms): 207 to 353 s each on 16 vCPUs (AMD EPYC, Intel Xeon).", "def2-TZVPD single points in PySCF, in four functionals in SMD water, and in ωB97M-V also in C-PCM and a vacuum, 6 runs (8 to 17 atoms): 104 to 477 s each on 4 vCPUs (AMD EPYC).", "relaxation of the lowest candidates by B3LYP-D4 in C-PCM water, in PySCF, 3 runs (8 to 16 atoms): 66 to 199 s each on 4 vCPUs (AMD EPYC).", "search by a learned potential (OrbMol-v2) plus a model of solvation, 2 runs (8 to 10 atoms): 161 to 220 s each on 4 vCPUs (AMD EPYC).", "vibrations by B3LYP-D4 in C-PCM water, in PySCF, 2 runs (8 to 10 atoms): 79 to 166 s each on 4 vCPUs (AMD EPYC)."]}